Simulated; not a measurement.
{"formula": "ZnS", "space_group": "P3m1", "property": "electric field gradients and quadrupole couplings", "method": {"name": "r²SCAN", "program": "dft", "known_error": "In our tests on 74 crystals, 83 quadrupole couplings of various elements lay typically 10% from the measured ones, and within 25% four times in five, though small ones can be far off."}, "notes": ["The gradients are for atoms at rest. Vzz is the tensor's principal value of largest size. A coupling is the size of eQVzz/h, for the isotope's tabulated quadrupole moment Q (Stone, IAEA, INDC(NDS)-0833, 2021). A site's number counts its element's sites in the structure's order.", "The remaining notes are on the crystal's structure and ground state.", "The gap in r²SCAN is typically 20 to 30% too narrow, by our tests."], "structure": {"cell": {"a": 3.809, "c": 49.843}, "sites": [["Zn", "1a", 0, 0, 0], ["Zn", "1a", 0, 0, 0.125], ["Zn", "1a", 0, 0, 0.2501], ["Zn", "1a", 0, 0, 0.3751], ["Zn", "1a", 0, 0, 0.625], ["Zn", "1a", 0, 0, 0.7501], ["Zn", "1b", "1/3", "2/3", 0.0625], ["Zn", "1b", "1/3", "2/3", 0.3126], ["Zn", "1b", "1/3", "2/3", 0.5001], ["Zn", "1b", "1/3", "2/3", 0.6876], ["Zn", "1b", "1/3", "2/3", 0.8751], ["Zn", "1c", "2/3", "1/3", 0.1876], ["Zn", "1c", "2/3", "1/3", 0.4376], ["Zn", "1c", "2/3", "1/3", 0.5626], ["Zn", "1c", "2/3", "1/3", 0.8125], ["Zn", "1c", "2/3", "1/3", 0.9376], ["S", "1a", 0, 0, 0.0782], ["S", "1a", 0, 0, 0.2033], ["S", "1a", 0, 0, 0.3283], ["S", "1a", 0, 0, 0.5782], ["S", "1a", 0, 0, 0.7033], ["S", "1a", 0, 0, 0.9532], ["S", "1b", "1/3", "2/3", 0.0156], ["S", "1b", "1/3", "2/3", 0.2657], ["S", "1b", "1/3", "2/3", 0.4532], ["S", "1b", "1/3", "2/3", 0.6407], ["S", "1b", "1/3", "2/3", 0.8282], ["S", "1c", "2/3", "1/3", 0.1407], ["S", "1c", "2/3", "1/3", 0.3908], ["S", "1c", "2/3", "1/3", 0.5158], ["S", "1c", "2/3", "1/3", 0.7657], ["S", "1c", "2/3", "1/3", 0.8908]], "relaxed_in": "r²SCAN", "starting_structure": "a calculated one from the Materials Project"}, "values": {"sites": {"Zn1": {"Vzz_1e21_V_per_m2": 0.055, "asymmetry": 0.0, "Vzz_axis": "along c (towards a neighbouring S)", "isotope": "67Zn", "quadrupole_coupling_size_MHz": 0.162, "highest_NQR_line_MHz": 0.049}, "Zn2": {"Vzz_1e21_V_per_m2": 0.071, "asymmetry": 0.0, "Vzz_axis": "along c (towards a neighbouring S)", "isotope": "67Zn", "quadrupole_coupling_size_MHz": 0.21, "highest_NQR_line_MHz": 0.063}, "Zn3": {"Vzz_1e21_V_per_m2": 0.072, "asymmetry": 0.0, "Vzz_axis": "along c (towards a neighbouring S)", "isotope": "67Zn", "quadrupole_coupling_size_MHz": 0.212, "highest_NQR_line_MHz": 0.063}, "Zn4": {"Vzz_1e21_V_per_m2": 0.041, "asymmetry": 0.0, "Vzz_axis": "along c (towards a neighbouring S)", "isotope": "67Zn", "quadrupole_coupling_size_MHz": 0.121, "highest_NQR_line_MHz": 0.036}, "Zn5": {"Vzz_1e21_V_per_m2": 0.053, "asymmetry": 0.0, "Vzz_axis": "along c (towards a neighbouring S)", "isotope": "67Zn", "quadrupole_coupling_size_MHz": 0.156, "highest_NQR_line_MHz": 0.047}, "Zn6": {"Vzz_1e21_V_per_m2": 0.04, "asymmetry": 0.0, "Vzz_axis": "along c (towards a neighbouring S)", "isotope": "67Zn", "quadrupole_coupling_size_MHz": 0.119, "highest_NQR_line_MHz": 0.036}, "Zn7": {"Vzz_1e21_V_per_m2": -0.061, "asymmetry": 0.0, "Vzz_axis": "along c (towards a neighbouring S)", "isotope": "67Zn", "quadrupole_coupling_size_MHz": 0.179, "highest_NQR_line_MHz": 0.054}, "Zn8": {"Vzz_1e21_V_per_m2": -0.063, "asymmetry": 0.0, "Vzz_axis": "along c (towards a neighbouring S)", "isotope": "67Zn", "quadrupole_coupling_size_MHz": 0.185, "highest_NQR_line_MHz": 0.055}, "Zn9": {"Vzz_1e21_V_per_m2": -0.062, "asymmetry": 0.0, "Vzz_axis": "along c (towards a neighbouring S)", "isotope": "67Zn", "quadrupole_coupling_size_MHz": 0.184, "highest_NQR_line_MHz": 0.055}, "Zn10": {"Vzz_1e21_V_per_m2": -0.062, "asymmetry": 0.0, "Vzz_axis": "along c (towards a neighbouring S)", "isotope": "67Zn", "quadrupole_coupling_size_MHz": 0.183, "highest_NQR_line_MHz": 0.055}, "Zn11": {"Vzz_1e21_V_per_m2": -0.061, "asymmetry": 0.0, "Vzz_axis": "along c (towards a neighbouring S)", "isotope": "67Zn", "quadrupole_coupling_size_MHz": 0.179, "highest_NQR_line_MHz": 0.054}, "Zn12": {"Vzz_1e21_V_per_m2": -0.061, "asymmetry": 0.0, "Vzz_axis": "along c (towards a neighbouring S)", "isotope": "67Zn", "quadrupole_coupling_size_MHz": 0.18, "highest_NQR_line_MHz": 0.054}, "Zn13": {"Vzz_1e21_V_per_m2": 0.053, "asymmetry": 0.0, "Vzz_axis": "along c (towards a neighbouring S)", "isotope": "67Zn", "quadrupole_coupling_size_MHz": 0.155, "highest_NQR_line_MHz": 0.047}, "Zn14": {"Vzz_1e21_V_per_m2": 0.041, "asymmetry": 0.0, "Vzz_axis": "along c (towards a neighbouring S)", "isotope": "67Zn", "quadrupole_coupling_size_MHz": 0.121, "highest_NQR_line_MHz": 0.036}, "Zn15": {"Vzz_1e21_V_per_m2": 0.055, "asymmetry": 0.0, "Vzz_axis": "along c (towards a neighbouring S)", "isotope": "67Zn", "quadrupole_coupling_size_MHz": 0.161, "highest_NQR_line_MHz": 0.048}, "Zn16": {"Vzz_1e21_V_per_m2": 0.041, "asymmetry": 0.0, "Vzz_axis": "along c (towards a neighbouring S)", "isotope": "67Zn", "quadrupole_coupling_size_MHz": 0.122, "highest_NQR_line_MHz": 0.037}, "S1": {"Vzz_1e21_V_per_m2": 0.091, "asymmetry": 0.0, "isotope": "33S", "quadrupole_coupling_size_MHz": 0.153, "highest_NQR_line_MHz": 0.077}, "S2": {"Vzz_1e21_V_per_m2": 0.092, "asymmetry": 0.0, "isotope": "33S", "quadrupole_coupling_size_MHz": 0.155, "highest_NQR_line_MHz": 0.077}, "S3": {"Vzz_1e21_V_per_m2": 0.083, "asymmetry": 0.0, "isotope": "33S", "quadrupole_coupling_size_MHz": 0.139, "highest_NQR_line_MHz": 0.069}, "S4": {"Vzz_1e21_V_per_m2": 0.018, "asymmetry": 0.0, "isotope": "33S", "quadrupole_coupling_size_MHz": 0.031, "highest_NQR_line_MHz": 0.016}, "S5": {"Vzz_1e21_V_per_m2": 0.083, "asymmetry": 0.0, "isotope": "33S", "quadrupole_coupling_size_MHz": 0.14, "highest_NQR_line_MHz": 0.07}, "S6": {"Vzz_1e21_V_per_m2": 0.018, "asymmetry": 0.0, "isotope": "33S", "quadrupole_coupling_size_MHz": 0.031, "highest_NQR_line_MHz": 0.016}, "S7": {"Vzz_1e21_V_per_m2": 0.21, "asymmetry": 0.0, "isotope": "33S", "quadrupole_coupling_size_MHz": 0.344, "highest_NQR_line_MHz": 0.172}, "S8": {"Vzz_1e21_V_per_m2": 0.21, "asymmetry": 0.0, "isotope": "33S", "quadrupole_coupling_size_MHz": 0.344, "highest_NQR_line_MHz": 0.172}, "S9": {"Vzz_1e21_V_per_m2": 0.2, "asymmetry": 0.0, "isotope": "33S", "quadrupole_coupling_size_MHz": 0.343, "highest_NQR_line_MHz": 0.172}, "S10": {"Vzz_1e21_V_per_m2": 0.2, "asymmetry": 0.0, "isotope": "33S", "quadrupole_coupling_size_MHz": 0.344, "highest_NQR_line_MHz": 0.172}, "S11": {"Vzz_1e21_V_per_m2": 0.21, "asymmetry": 0.0, "isotope": "33S", "quadrupole_coupling_size_MHz": 0.346, "highest_NQR_line_MHz": 0.173}, "S12": {"Vzz_1e21_V_per_m2": 0.21, "asymmetry": 0.0, "isotope": "33S", "quadrupole_coupling_size_MHz": 0.346, "highest_NQR_line_MHz": 0.173}, "S13": {"Vzz_1e21_V_per_m2": 0.018, "asymmetry": 0.0, "isotope": "33S", "quadrupole_coupling_size_MHz": 0.031, "highest_NQR_line_MHz": 0.015}, "S14": {"Vzz_1e21_V_per_m2": 0.083, "asymmetry": 0.0, "isotope": "33S", "quadrupole_coupling_size_MHz": 0.14, "highest_NQR_line_MHz": 0.07}, "S15": {"Vzz_1e21_V_per_m2": 0.02, "asymmetry": 0.0, "isotope": "33S", "quadrupole_coupling_size_MHz": 0.033, "highest_NQR_line_MHz": 0.016}, "S16": {"Vzz_1e21_V_per_m2": 0.083, "asymmetry": 0.0, "isotope": "33S", "quadrupole_coupling_size_MHz": 0.14, "highest_NQR_line_MHz": 0.07}}}, "ground_state": {"method": "r²SCAN", "program": "dft", "energy_above_hull_meV_per_atom": 0, "magnetic_order": "none"}, "run_times": {"this_property": ["r²SCAN single point with electric field gradients (32 atoms, 100 k-points): 23 s on 16 vCPUs (AMD EPYC)."]}}